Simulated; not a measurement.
{"formula": "Y3Ru4Ga4", "space_group": "Immm", "property": "plasma frequency and Fermi velocity", "method": {"name": "r²SCAN", "program": "The DFT code and BoltzTraP2 26.3.1", "known_error": "In our tests on 28 metals, its plasma frequencies missed the measured ones by 13% in the median and were mostly too high, most of all in the magnets Fe and FeSn, at 1.7 and 2.6 times the measured."}, "notes": ["BoltzTraP2 interpolated the bands from 16536 irreducible k-points. The sums over the Fermi surface are at 300 K, without spin–orbit coupling. The plasma frequency is Drude's, unscreened. All electrons are taken to have one mean free path λ, which isn't calculated. Correlations that make electrons heavier are left out.", "These are the figures of the magnetic order that is given, and can change much with that order.", "The remaining notes are on the crystal's structure and ground state.", "r²SCAN can give a metal moments that are too large, or that the real one lacks, and can choose the wrong order."], "caution": "The crystal's structure or ground state is in some doubt; see the notes after the results.", "structure": {"cell": {"a": 3.548, "b": 4.306, "c": 26.622}, "sites": [["Y", "2a", 0, 0, 0], ["Y", "4j", 0.5, 0, 0.3551], ["Ru", "4i", 0, 0, 0.2555], ["Ru", "4j", 0.5, 0, 0.095], ["Ga", "4i", 0, 0, 0.45], ["Ga", "4j", 0.5, 0, 0.1896]], "relaxed_in": "r²SCAN", "starting_structure": "a calculated one from the Alexandria database"}, "values": {"plasma_frequency_eV": 3.39, "rms_fermi_velocity_1e5_m_per_s": 3.76, "resistivity_times_mean_free_path_1e-16_ohm_m2": 17.8, "lowest_plasma_frequency_eV": 1.98, "highest_plasma_frequency_eV": 4.59, "resistivity_times_mean_free_path_along_best_axis_1e-16_ohm_m2": 10.5, "resistivity_times_mean_free_path_along_worst_axis_1e-16_ohm_m2": 44.6, "spin_polarisation_of_current_percent": 2}, "ground_state": {"method": "r²SCAN", "program": "dft", "energy_above_hull_meV_per_atom": 85, "magnetic_order": "ferromagnetic", "kind_of_order_is_decided_in_this_method": false}, "notes_on_the_results": {"notes": ["The plasma frequency is 4.59 eV along b, 3.09 along a and 1.98 along c, with a root mean square of 3.39.", "The resistivity times λ is 10.5 × 10⁻¹⁶ Ω m² along b, 19.8 along a and 44.6 along c, with a harmonic mean of 17.8.", "The mean plasma frequency is 2.42 eV for the majority spin and 2.38 eV for the minority spin, which add in squares. In these sums the two spins have 0.27 and 0.31 states per eV and atom, with root-mean-square velocities of 3.91 and 3.62 × 10⁵ m/s. With one relaxation time, the current's spin polarisation is 2%, in favour of the majority spin.", "The remaining notes are on the crystal's structure and ground state.", "The crystal's relaxation began in space group C2/m with 11 atoms in the primitive cell, and ended within 0.03 Å of the higher symmetry of space group Immm.", "The magnetic order is undecided, since the lowest states are too close to rank with confidence.", "The ground state leaves out spin–orbit coupling, which is strong on Ru, and can change or remove the moments, and with them the order and any gap."]}, "run_times": {"this_property": ["r²SCAN single point with band energies, 46 runs (11 atoms, 448 k-points, spin-polarised): from 29 s (bands at 556 k-points) to 2.2 min (bands at 689 k-points) on 16 vCPUs, summing to 59 min.", "BoltzTraP2, band interpolation and Boltzmann transport, 4 runs (11 atoms, 15 bands): from 7 s (113 irreducible k-points) to 32 s (2,225 irreducible k-points) on 4 vCPUs (AMD EPYC), summing to 54 s.", "BoltzTraP2, band interpolation and Boltzmann transport, 2 runs (11 atoms, 15 bands): 79 s (5,856 irreducible k-points) and 11 min (16,536 irreducible k-points) on 32 vCPUs (AMD EPYC).", "Together these used 23 vCPU-hours."]}}